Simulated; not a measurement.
{"material": "amorphous Ba₀.₈Ga₀.₂O₀.₉₄N₀.₁ on 4H-SiC", "family": "amorphous insulators on GaN and silicon carbide", "design": {"channel": "4H-SiC", "host": "Ba", "guest": "Ga", "share": 0.2, "nitrogen": 0.1}, "what": "one periodic stack of amorphous Ba₀.₈Ga₀.₂O₀.₉₄N₀.₁ and 4H-SiC(0001), with two interfaces", "formula": "Ba36Ga9C120H24N5O54Si120", "method": "Quenched from the melt with the learned potential PET-MAD, and partly relaxed in r²SCAN with the channel's inner planes held. The barriers use this stack's line-up, HSE06 edges for the channel, and dielectric-dependent PBE0 edges for the vibrating glass. The channel is two mirrored halves, whose backs are capped with hydrogen and face each other across a gap.", "check_against_measurements": {"summary": "Barriers for holes were compared with 18 photoemission values from three groups, mostly of simple oxides on GaN. A change of insulator within one group's values was 0.63 eV off, against 1.03 eV for predicting no change, but among the metal oxides alone it was hardly better than predicting no change. Barriers for electrons failed the same check (1.6 eV off, no better than no change), and oxynitrides, the interface's own dipole and the other properties are unchecked.", "properties": {"barrier for holes": {"bar": "missed, with an error in a change of 0.63 eV, where 0.5 was allowed and predicting no change gives 1.03", "least_change_taken_as_resolved": "0.65 eV"}}, "failed": {"barrier for electrons": "an error in a change of 1.63 eV, against a bar of 0.50 and 1.60 for predicting no change"}}, "known_limit": "Against 12 measured cases on GaN and SiC, ten of this method's conduction edges were within about 0.8 eV, as often high as low. MgO's was about 3 eV too low, and that of an oxide of Al and Ti 1.5 eV too high. So a change in the barrier for electrons between insulators was no better than predicting none.", "caveats": ["By our own rule, a cell is partly crystallised if its cations' strongest Bragg peak is over half a perfect crystal's. Glassy ones have 0.15 to 0.4 of it, and some lie between.", "The hybrid's gaps of these glasses can miss those of real films by about 2 eV either way. Silica's is 9.9 eV against a measured 8.9 (Afanas'ev and Stesmans, 2000), and MgO's barriers on GaN are 2.3 eV for holes and 0.1 for electrons, against a measured 1.2 and 2.8 (Supardan and colleagues, 2019)."], "quench_ps": 13.8, "partly_crystallised": false, "strongest_bragg_peak_of_the_cations": 0.174, "barriers_ev": {"electrons": -0.868, "holes": 0.676}, "r2scan_gap_at_one_k_point_ev": 0.077, "largest_force_left_ev_angstrom": 0.204, "structure_from_learned_potential": {"lattice_angstrom": [[9.228, 5.328, 0.0], [-9.228, 5.328, 0.0], [0.0, 0.0, 52.092]], "sites_fractional": [["Si", 0.0038, 0.5055, 0.5285], ["Si", 0.1628, 0.8378, 0.5274], ["Si", 0.0026, 0.0078, 0.5251], ["Si", 0.1742, 0.3375, 0.5268], ["Si", 0.3378, 0.6672, 0.5268], ["Si", 0.337, 0.1672, 0.5284], ["Si", 0.5065, 0.5059, 0.525], ["Si", 0.667, 0.8379, 0.5249], ["Si", 0.4933, 0.9948, 0.5271], ["Si", 0.6665, 0.3356, 0.5277], ["Si", 0.8353, 0.6775, 0.5258], ["Si", 0.8291, 0.1669, 0.5278], ["C", 0.1691, 0.6706, 0.5151], ["C", 0.331, 0.0009, 0.5143], ["C", 0.1707, 0.1705, 0.5142], ["C", 0.3365, 0.5019, 0.5134], ["C", 0.5004, 0.8339, 0.5134], ["C", 0.5016, 0.3355, 0.514], ["C", 0.668, 0.6714, 0.5126], ["C", 0.8342, 0.0047, 0.5134], ["C", 0.6636, 0.1668, 0.5146], ["C", 0.8359, 0.5055, 0.5153], ["C", 0.0016, 0.8399, 0.5129], ["C", 0.0022, 0.336, 0.5157], ["Si", 0.167, 0.6674, 0.4787], ["Si", 0.3327, 0.0003, 0.4785], ["Si", 0.1677, 0.1673, 0.4782], ["Si", 0.3335, 0.5001, 0.4778], ["Si", 0.4998, 0.8334, 0.4778], ["Si", 0.5, 0.3329, 0.4783], ["Si", 0.6671, 0.6673, 0.4773], ["Si", 0.8334, 0.0012, 0.4778], ["Si", 0.6658, 0.1665, 0.4786], ["Si", 0.8339, 0.5012, 0.4786], ["Si", 0.0002, 0.834, 0.4776], ["Si", 0.0003, 0.3338, 0.4789], ["C", 0.1667, 0.5, 0.4658], ["C", 0.3333, 0.8333, 0.4658], ["C", 0.1667, 1.0, 0.4658], ["C", 0.3333, 0.3333, 0.4658], ["C", 0.5, 0.6667, 0.4658], ["C", 0.5, 0.1667, 0.4658], ["C", 0.6667, 0.5, 0.4658], ["C", 0.8333, 0.8333, 0.4658], ["C", 0.6667, 1.0, 0.4658], ["C", 0.8333, 0.3333, 0.4658], ["C", 0.0, 0.6667, 0.4658], ["C", 0.0, 0.1667, 0.4658], ["Si", 0.1667, 0.5, 0.4294], ["Si", 0.3333, 0.8333, 0.4294], ["Si", 0.1667, 1.0, 0.4294], ["Si", 0.3333, 0.3333, 0.4294], ["Si", 0.5, 0.6667, 0.4294], ["Si", 0.5, 0.1667, 0.4294], ["Si", 0.6667, 0.5, 0.4294], ["Si", 0.8333, 0.8333, 0.4294], ["Si", 0.6667, 1.0, 0.4294], ["Si", 0.8333, 0.3333, 0.4294], ["Si", 0.0, 0.6667, 0.4294], ["Si", 0.0, 0.1667, 0.4294], ["C", 0.1667, 0.6667, 0.4173], ["C", 0.3333, 0.0, 0.4173], ["C", 0.1667, 0.1667, 0.4173], ["C", 0.3333, 0.5, 0.4173], ["C", 0.5, 0.8333, 0.4173], ["C", 0.5, 0.3333, 0.4173], ["C", 0.6667, 0.6667, 0.4173], ["C", 0.8333, 0.0, 0.4173], ["C", 0.6667, 0.1667, 0.4173], ["C", 0.8333, 0.5, 0.4173], ["C", 0.0, 0.8333, 0.4173], ["C", 0.0, 0.3333, 0.4173], ["Si", 0.1667, 0.6667, 0.3811], ["Si", 0.3333, 0.0, 0.3811], ["Si", 0.1667, 0.1667, 0.3811], ["Si", 0.3333, 0.5, 0.3811], ["Si", 0.5, 0.8333, 0.3811], ["Si", 0.5, 0.3333, 0.3811], ["Si", 0.6667, 0.6667, 0.3811], ["Si", 0.8333, 0.0, 0.3811], ["Si", 0.6667, 0.1667, 0.3811], ["Si", 0.8333, 0.5, 0.3811], ["Si", 0.0, 0.8333, 0.3811], ["Si", 0.0, 0.3333, 0.3811], ["C", 1.0, 0.5, 0.3691], ["C", 0.1667, 0.8333, 0.3691], ["C", 0.0, 0.0, 0.3691], ["C", 0.1667, 0.3333, 0.3691], ["C", 0.3333, 0.6667, 0.3691], ["C", 0.3333, 0.1667, 0.3691], ["C", 0.5, 0.5, 0.3691], ["C", 0.6667, 0.8333, 0.3691], ["C", 0.5, 1.0, 0.3691], ["C", 0.6667, 0.3333, 0.3691], ["C", 0.8333, 0.6667, 0.3691], ["C", 0.8333, 0.1667, 0.3691], ["Si", 1.0, 0.5, 0.3327], ["Si", 0.1667, 0.8333, 0.3327], ["Si", 0.0, 0.0, 0.3327], ["Si", 0.1667, 0.3333, 0.3327], ["Si", 0.3333, 0.6667, 0.3327], ["Si", 0.3333, 0.1667, 0.3327], ["Si", 0.5, 0.5, 0.3327], ["Si", 0.6667, 0.8333, 0.3327], ["Si", 0.5, 1.0, 0.3327], ["Si", 0.6667, 0.3333, 0.3327], ["Si", 0.8333, 0.6667, 0.3327], ["Si", 0.8333, 0.1667, 0.3327], ["C", 0.1667, 0.6667, 0.3206], ["C", 0.3333, 0.0, 0.3206], ["C", 0.1667, 0.1667, 0.3206], ["C", 0.3333, 0.5, 0.3206], ["C", 0.5, 0.8333, 0.3206], ["C", 0.5, 0.3333, 0.3206], ["C", 0.6667, 0.6667, 0.3206], ["C", 0.8333, 0.0, 0.3206], ["C", 0.6667, 0.1667, 0.3206], ["C", 0.8333, 0.5, 0.3206], ["C", 0.0, 0.8333, 0.3206], ["C", 0.0, 0.3333, 0.3206], ["H", 0.1667, 0.6667, 0.3001], ["H", 0.3333, 0.0, 0.3001], ["H", 0.1667, 0.1667, 0.3001], ["H", 0.3333, 0.5, 0.3001], ["H", 0.5, 0.8333, 0.3001], ["H", 0.5, 0.3333, 0.3001], ["H", 0.6667, 0.6667, 0.3001], ["H", 0.8333, 0.0, 0.3001], ["H", 0.6667, 0.1667, 0.3001], ["H", 0.8333, 0.5, 0.3001], ["H", 0.0, 0.8333, 0.3001], ["H", 0.0, 0.3333, 0.3001], ["Si", 0.9973, 0.5004, 0.9984], ["Si", 0.1654, 0.8284, 0.9988], ["Si", 0.9984, 0.9974, 0.9989], ["Si", 0.1697, 0.3388, 0.9973], ["Si", 0.3399, 0.6727, 0.9997], ["Si", 0.3308, 0.1671, 0.9978], ["Si", 0.5041, 0.5065, 0.999], ["Si", 0.6714, 0.8406, 0.9992], ["Si", 0.5024, 0.0053, 0.9993], ["Si", 0.6618, 0.3376, 0.9983], ["Si", 0.8336, 0.6681, 0.0105], ["Si", 0.8369, 0.1695, 0.9985], ["C", 0.1674, 0.665, 0.0114], ["C", 0.3319, 0.9998, 0.0108], ["C", 0.165, 0.1678, 0.0105], ["C", 0.3359, 0.5035, 0.0112], ["C", 0.5046, 0.8389, 0.012], ["C", 0.497, 0.3352, 0.0114], ["C", 0.6683, 0.6727, 0.0127], ["C", 0.8356, 0.0026, 0.0118], ["C", 0.669, 0.1725, 0.0109], ["C", 0.8317, 0.4993, 0.0124], ["C", 0.003, 0.8347, 0.0129], ["C", 0.002, 0.3367, 0.0109], ["Si", 0.1673, 0.6661, 0.0478], ["Si", 0.3334, 0.0001, 0.0475], ["Si", 0.1664, 0.1677, 0.0473], ["Si", 0.3328, 0.4996, 0.0477], ["Si", 0.5009, 0.8349, 0.0481], ["Si", 0.4984, 0.3327, 0.0477], ["Si", 0.6654, 0.6678, 0.0493], ["Si", 0.8338, 0.0012, 0.0479], ["Si", 0.6667, 0.1675, 0.0475], ["Si", 0.833, 0.498, 0.0492], ["Si", 0.0022, 0.8353, 0.0494], ["Si", 0.0011, 0.334, 0.0475], ["C", 0.1667, 0.5, 0.0603], ["C", 0.3333, 0.8333, 0.0603], ["C", 0.1667, 1.0, 0.0603], ["C", 0.3333, 0.3333, 0.0603], ["C", 0.5, 0.6667, 0.0603], ["C", 0.5, 0.1667, 0.0603], ["C", 0.6667, 0.5, 0.0603], ["C", 0.8333, 0.8333, 0.0603], ["C", 0.6667, 1.0, 0.0603], ["C", 0.8333, 0.3333, 0.0603], ["C", 0.0, 0.6667, 0.0603], ["C", 0.0, 0.1667, 0.0603], ["Si", 0.1667, 0.5, 0.0967], ["Si", 0.3333, 0.8333, 0.0967], ["Si", 0.1667, 1.0, 0.0967], ["Si", 0.3333, 0.3333, 0.0967], ["Si", 0.5, 0.6667, 0.0967], ["Si", 0.5, 0.1667, 0.0967], ["Si", 0.6667, 0.5, 0.0967], ["Si", 0.8333, 0.8333, 0.0967], ["Si", 0.6667, 1.0, 0.0967], ["Si", 0.8333, 0.3333, 0.0967], ["Si", 0.0, 0.6667, 0.0967], ["Si", 0.0, 0.1667, 0.0967], ["C", 0.1667, 0.6667, 0.1088], ["C", 0.3333, 0.0, 0.1088], ["C", 0.1667, 0.1667, 0.1088], ["C", 0.3333, 0.5, 0.1088], ["C", 0.5, 0.8333, 0.1088], ["C", 0.5, 0.3333, 0.1088], ["C", 0.6667, 0.6667, 0.1088], ["C", 0.8333, 0.0, 0.1088], ["C", 0.6667, 0.1667, 0.1088], ["C", 0.8333, 0.5, 0.1088], ["C", 0.0, 0.8333, 0.1088], ["C", 0.0, 0.3333, 0.1088], ["Si", 0.1667, 0.6667, 0.145], ["Si", 0.3333, 0.0, 0.145], ["Si", 0.1667, 0.1667, 0.145], ["Si", 0.3333, 0.5, 0.145], ["Si", 0.5, 0.8333, 0.145], ["Si", 0.5, 0.3333, 0.145], ["Si", 0.6667, 0.6667, 0.145], ["Si", 0.8333, 0.0, 0.145], ["Si", 0.6667, 0.1667, 0.145], ["Si", 0.8333, 0.5, 0.145], ["Si", 0.0, 0.8333, 0.145], ["Si", 0.0, 0.3333, 0.145], ["C", 1.0, 0.5, 0.157], ["C", 0.1667, 0.8333, 0.157], ["C", 0.0, 0.0, 0.157], ["C", 0.1667, 0.3333, 0.157], ["C", 0.3333, 0.6667, 0.157], ["C", 0.3333, 0.1667, 0.157], ["C", 0.5, 0.5, 0.157], ["C", 0.6667, 0.8333, 0.157], ["C", 0.5, 1.0, 0.157], ["C", 0.6667, 0.3333, 0.157], ["C", 0.8333, 0.6667, 0.157], ["C", 0.8333, 0.1667, 0.157], ["Si", 1.0, 0.5, 0.1933], ["Si", 0.1667, 0.8333, 0.1933], ["Si", 0.0, 0.0, 0.1933], ["Si", 0.1667, 0.3333, 0.1933], ["Si", 0.3333, 0.6667, 0.1933], ["Si", 0.3333, 0.1667, 0.1933], ["Si", 0.5, 0.5, 0.1933], ["Si", 0.6667, 0.8333, 0.1933], ["Si", 0.5, 1.0, 0.1933], ["Si", 0.6667, 0.3333, 0.1933], ["Si", 0.8333, 0.6667, 0.1933], ["Si", 0.8333, 0.1667, 0.1933], ["C", 0.1667, 0.6667, 0.2054], ["C", 0.3333, 0.0, 0.2054], ["C", 0.1667, 0.1667, 0.2054], ["C", 0.3333, 0.5, 0.2054], ["C", 0.5, 0.8333, 0.2054], ["C", 0.5, 0.3333, 0.2054], ["C", 0.6667, 0.6667, 0.2054], ["C", 0.8333, 0.0, 0.2054], ["C", 0.6667, 0.1667, 0.2054], ["C", 0.8333, 0.5, 0.2054], ["C", 0.0, 0.8333, 0.2054], ["C", 0.0, 0.3333, 0.2054], ["H", 0.1667, 0.6667, 0.226], ["H", 0.3333, 0.0, 0.226], ["H", 0.1667, 0.1667, 0.226], ["H", 0.3333, 0.5, 0.226], ["H", 0.5, 0.8333, 0.226], ["H", 0.5, 0.3333, 0.226], ["H", 0.6667, 0.6667, 0.226], ["H", 0.8333, 0.0, 0.226], ["H", 0.6667, 0.1667, 0.226], ["H", 0.8333, 0.5, 0.226], ["H", 0.0, 0.8333, 0.226], ["H", 0.0, 0.3333, 0.226], ["Ba", 0.3424, 0.8873, 0.6569], ["O", 0.8211, 0.3802, 0.6257], ["N", 0.3852, 0.1625, 0.8834], ["Ba", 0.452, 0.3717, 0.9358], ["Ba", 0.5351, 0.7039, 0.5953], ["Ba", 0.246, 0.7422, 0.5882], ["Ba", 0.8516, 0.5926, 0.721], ["O", 0.1373, 0.8381, 0.5579], ["O", 0.0384, 0.7877, 0.9091], ["O", 0.682, 0.4386, 0.9089], ["O", 0.0256, 0.6674, 0.8379], ["O", 0.4122, 0.5544, 0.7289], ["O", 0.2587, 0.7599, 0.7791], ["O", 0.0077, 0.3387, 0.8046], ["O", 0.1204, 0.2198, 0.6271], ["O", 0.3276, 0.1639, 0.9666], ["Ba", 0.237, 0.2096, 0.6777], ["Ba", 0.1629, 0.5527, 0.9369], ["Ga", 0.5063, 0.4428, 0.7302], ["O", 0.507, 0.0037, 0.9675], ["O", 0.4779, 0.8771, 0.6981], ["Ba", 0.8461, 0.0329, 0.7207], ["O", 0.6708, 0.8414, 0.9675], ["Ba", 0.24, 0.7174, 0.7289], ["O", 0.9644, 0.177, 0.6825], ["Ba", 0.2171, 0.6137, 0.8194], ["Ba", 0.6712, 0.7743, 0.8526], ["Ga", 0.4859, 0.3578, 0.7764], ["Ba", 0.1506, 0.0276, 0.5948], ["O", 0.8179, 0.1601, 0.5584], ["Ba", 0.5404, 0.6784, 0.6876], ["Ga", 0.1969, 0.0815, 0.7395], ["O", 0.7033, 0.2708, 0.8643], ["O", 0.2062, 0.5293, 0.6205], ["Ba", 0.1795, 0.3763, 0.7596], ["Ga", 0.0489, 0.8526, 0.6865], ["Ba", 0.9219, 0.5524, 0.8854], ["O", 0.9952, 0.463, 0.7379], ["O", 0.671, 0.3416, 0.5584], ["Ba", 0.0576, 0.8255, 0.7937], ["Ga", 0.5743, 0.3312, 0.8797], ["O", 0.0547, 0.6793, 0.6836], ["Ba", 0.823, 0.536, 0.5882], ["O", 0.1087, 0.9532, 0.6554], ["Ba", 0.7244, 0.2396, 0.9345], ["Ba", 0.9031, 0.055, 0.8005], ["Ba", 0.9352, 0.2613, 0.8595], ["O", 0.9123, 0.0227, 0.8539], ["O", 0.4596, 0.1557, 0.6663], ["Ba", 0.6025, 0.3936, 0.6502], ["O", 0.9745, 0.5001, 0.9676], ["O", 0.596, 0.4828, 0.857], ["O", 0.4707, 0.9654, 0.5571], ["O", 0.6802, 0.8357, 0.556], ["Ba", 0.0091, 0.1433, 0.937], ["O", 0.0428, 0.0731, 0.7567], ["O", 0.8437, 0.1651, 0.9675], ["O", 0.8562, 0.8223, 0.6916], ["O", 0.1758, 0.3494, 0.9658], ["Ba", 0.7573, 0.512, 0.8215], ["O", 0.9828, 0.3527, 0.9056], ["Ba", 0.2874, 0.9682, 0.9339], ["N", 0.3722, 0.2518, 0.7455], ["Ba", 0.508, 0.0014, 0.874], ["Ba", 0.8946, 0.9873, 0.6474], ["O", 0.1982, 0.3417, 0.558], ["O", 0.3486, 0.6573, 0.5572], ["O", 0.4163, 0.4072, 0.6053], ["Ba", 0.0086, 0.4302, 0.6604], ["Ba", 0.1048, 0.9419, 0.8651], ["Ga", 0.8397, 0.8124, 0.5646], ["O", 0.1404, 0.8074, 0.9682], ["O", 0.6619, 0.3572, 0.9676], ["Ba", 0.8146, 0.3247, 0.7722], ["Ba", 0.5051, 0.1231, 0.7111], ["O", 0.3866, 0.4672, 0.6576], ["Ga", 0.2793, 0.4095, 0.628], ["O", 0.7162, 0.0563, 0.7675], ["O", 0.99, 0.0006, 0.5565], ["Ga", 0.3756, 0.3501, 0.5715], ["Ba", 0.6067, 0.1271, 0.5908], ["O", 0.5311, 0.5391, 0.969], ["O", 0.4908, 0.839, 0.8336], ["O", 0.4777, 0.8905, 0.6171], ["Ba", 0.8706, 0.6939, 0.9494], ["O", 0.5446, 0.2736, 0.8008], ["O", 0.3873, 0.4458, 0.7933], ["Ba", 0.5779, 0.7011, 0.7769], ["O", 0.007, 0.5115, 0.5597], ["O", 0.4948, 0.8817, 0.9189], ["Ba", 0.3512, 0.275, 0.8335], ["O", 0.5953, 0.4455, 0.6993], ["Ga", 0.5205, 0.8501, 0.9523], ["Ba", 0.4674, 0.9996, 0.7985], ["O", 0.2256, 0.0169, 0.819], ["O", 0.9855, 0.9656, 0.9684], ["O", 0.7752, 0.7619, 0.8092], ["N", 0.1885, 0.9584, 0.714], ["O", 0.8363, 0.7948, 0.5995], ["N", 0.3414, 0.1711, 0.5609], ["Ba", 0.0064, 0.3149, 0.59], ["O", 0.3598, 0.6927, 0.9683], ["O", 0.5207, 0.5161, 0.5562], ["N", 0.6494, 0.5074, 0.7576]]}, "structure_after_r2scan": {"lattice_angstrom": [[9.228, 5.328, 0.0], [-9.228, 5.328, 0.0], [0.0, 0.0, 52.092]], "sites_fractional": [["Si", 0.0025, 0.501, 0.529], ["Si", 0.1625, 0.8338, 0.5276], ["Si", 0.0018, 0.0038, 0.5258], ["Si", 0.175, 0.336, 0.527], ["Si", 0.3382, 0.6658, 0.527], ["Si", 0.338, 0.1646, 0.5273], ["Si", 0.5071, 0.5046, 0.5251], ["Si", 0.6674, 0.8354, 0.5257], ["Si", 0.4931, 0.9935, 0.5268], ["Si", 0.6651, 0.3311, 0.5279], ["Si", 0.8347, 0.6738, 0.5261], ["Si", 0.8293, 0.1639, 0.5278], ["C", 0.1676, 0.6664, 0.5155], ["C", 0.3288, 0.9967, 0.5139], ["C", 0.1678, 0.1671, 0.5142], ["C", 0.3361, 0.4994, 0.5136], ["C", 0.5003, 0.8313, 0.5137], ["C", 0.5008, 0.3329, 0.5139], ["C", 0.6674, 0.669, 0.5128], ["C", 0.8335, 0.0014, 0.5137], ["C", 0.6623, 0.1633, 0.5147], ["C", 0.8338, 0.5003, 0.5158], ["C", 0.0008, 0.8364, 0.5132], ["C", 0.0011, 0.3321, 0.5159], ["Si", 0.1671, 0.667, 0.4788], ["Si", 0.3327, 0.9998, 0.478], ["Si", 0.1678, 0.1669, 0.4779], ["Si", 0.334, 0.5003, 0.4778], ["Si", 0.5004, 0.8335, 0.4779], ["Si", 0.5004, 0.3331, 0.478], ["Si", 0.6671, 0.6674, 0.4774], ["Si", 0.8335, 0.0007, 0.4779], ["Si", 0.6661, 0.1663, 0.4784], ["Si", 0.8339, 0.5008, 0.4788], ["Si", 0.0004, 0.834, 0.4777], ["Si", 0.0008, 0.3336, 0.4789], ["C", 0.1667, 0.5, 0.4658], ["C", 0.3333, 0.8333, 0.4658], ["C", 0.1667, 1.0, 0.4658], ["C", 0.3333, 0.3333, 0.4658], ["C", 0.5, 0.6667, 0.4658], ["C", 0.5, 0.1667, 0.4658], ["C", 0.6667, 0.5, 0.4658], ["C", 0.8333, 0.8333, 0.4658], ["C", 0.6667, 1.0, 0.4658], ["C", 0.8333, 0.3333, 0.4658], ["C", 0.0, 0.6667, 0.4658], ["C", 0.0, 0.1667, 0.4658], ["Si", 0.1667, 0.5, 0.4294], ["Si", 0.3333, 0.8333, 0.4294], ["Si", 0.1667, 1.0, 0.4294], ["Si", 0.3333, 0.3333, 0.4294], ["Si", 0.5, 0.6667, 0.4294], ["Si", 0.5, 0.1667, 0.4294], ["Si", 0.6667, 0.5, 0.4294], ["Si", 0.8333, 0.8333, 0.4294], ["Si", 0.6667, 1.0, 0.4294], ["Si", 0.8333, 0.3333, 0.4294], ["Si", 0.0, 0.6667, 0.4294], ["Si", 0.0, 0.1667, 0.4294], ["C", 0.1667, 0.6667, 0.4173], ["C", 0.3333, 0.0, 0.4173], ["C", 0.1667, 0.1667, 0.4173], ["C", 0.3333, 0.5, 0.4173], ["C", 0.5, 0.8333, 0.4173], ["C", 0.5, 0.3333, 0.4173], ["C", 0.6667, 0.6667, 0.4173], ["C", 0.8333, 0.0, 0.4173], ["C", 0.6667, 0.1667, 0.4173], ["C", 0.8333, 0.5, 0.4173], ["C", 0.0, 0.8333, 0.4173], ["C", 0.0, 0.3333, 0.4173], ["Si", 0.1667, 0.6667, 0.3811], ["Si", 0.3333, 0.0, 0.3811], ["Si", 0.1667, 0.1667, 0.3811], ["Si", 0.3333, 0.5, 0.3811], ["Si", 0.5, 0.8333, 0.3811], ["Si", 0.5, 0.3333, 0.3811], ["Si", 0.6667, 0.6667, 0.3811], ["Si", 0.8333, 0.0, 0.3811], ["Si", 0.6667, 0.1667, 0.3811], ["Si", 0.8333, 0.5, 0.3811], ["Si", 0.0, 0.8333, 0.3811], ["Si", 0.0, 0.3333, 0.3811], ["C", 1.0, 0.5, 0.3691], ["C", 0.1667, 0.8333, 0.3691], ["C", 0.0, 0.0, 0.3691], ["C", 0.1667, 0.3333, 0.3691], ["C", 0.3333, 0.6667, 0.3691], ["C", 0.3333, 0.1667, 0.3691], ["C", 0.5, 0.5, 0.3691], ["C", 0.6667, 0.8333, 0.3691], ["C", 0.5, 1.0, 0.3691], ["C", 0.6667, 0.3333, 0.3691], ["C", 0.8333, 0.6667, 0.3691], ["C", 0.8333, 0.1667, 0.3691], ["Si", 1.0, 0.5, 0.3327], ["Si", 0.1667, 0.8333, 0.3327], ["Si", 0.0, 0.0, 0.3327], ["Si", 0.1667, 0.3333, 0.3327], ["Si", 0.3333, 0.6667, 0.3327], ["Si", 0.3333, 0.1667, 0.3327], ["Si", 0.5, 0.5, 0.3327], ["Si", 0.6667, 0.8333, 0.3327], ["Si", 0.5, 1.0, 0.3327], ["Si", 0.6667, 0.3333, 0.3327], ["Si", 0.8333, 0.6667, 0.3327], ["Si", 0.8333, 0.1667, 0.3327], ["C", 0.1667, 0.6667, 0.3206], ["C", 0.3333, 0.0, 0.3206], ["C", 0.1667, 0.1667, 0.3206], ["C", 0.3333, 0.5, 0.3206], ["C", 0.5, 0.8333, 0.3206], ["C", 0.5, 0.3333, 0.3206], ["C", 0.6667, 0.6667, 0.3206], ["C", 0.8333, 0.0, 0.3206], ["C", 0.6667, 0.1667, 0.3206], ["C", 0.8333, 0.5, 0.3206], ["C", 0.0, 0.8333, 0.3206], ["C", 0.0, 0.3333, 0.3206], ["H", 0.1667, 0.6667, 0.3001], ["H", 0.3333, 0.0, 0.3001], ["H", 0.1667, 0.1667, 0.3001], ["H", 0.3333, 0.5, 0.3001], ["H", 0.5, 0.8333, 0.3001], ["H", 0.5, 0.3333, 0.3001], ["H", 0.6667, 0.6667, 0.3001], ["H", 0.8333, 0.0, 0.3001], ["H", 0.6667, 0.1667, 0.3001], ["H", 0.8333, 0.5, 0.3001], ["H", 0.0, 0.8333, 0.3001], ["H", 0.0, 0.3333, 0.3001], ["Si", 0.998, 0.4991, 0.9988], ["Si", 0.1643, 0.8266, 0.9995], ["Si", 0.9967, 0.9944, 0.9989], ["Si", 0.1693, 0.3369, 0.9977], ["Si", 0.3362, 0.6685, 0.0003], ["Si", 0.33, 0.165, 0.9981], ["Si", 0.5036, 0.5048, 0.9994], ["Si", 0.6695, 0.8387, 0.9995], ["Si", 0.5006, 0.0022, 0.9996], ["Si", 0.6619, 0.3358, 0.9984], ["Si", 0.8326, 0.6673, 0.01], ["Si", 0.8364, 0.1679, 0.9988], ["C", 0.1664, 0.6633, 0.0119], ["C", 0.3312, 0.9984, 0.011], ["C", 0.1638, 0.1655, 0.0105], ["C", 0.335, 0.5011, 0.0116], ["C", 0.5019, 0.8359, 0.0121], ["C", 0.4964, 0.3331, 0.0114], ["C", 0.6675, 0.6713, 0.0129], ["C", 0.8344, 0.0009, 0.0119], ["C", 0.6677, 0.1699, 0.0108], ["C", 0.8312, 0.4986, 0.0123], ["C", 0.0019, 0.833, 0.0131], ["C", 0.0013, 0.3348, 0.0112], ["Si", 0.1671, 0.6657, 0.048], ["Si", 0.3333, 0.9998, 0.0476], ["Si", 0.166, 0.1671, 0.0472], ["Si", 0.3328, 0.4992, 0.0478], ["Si", 0.5007, 0.8345, 0.0481], ["Si", 0.4984, 0.3323, 0.0476], ["Si", 0.6656, 0.6677, 0.0494], ["Si", 0.8337, 0.0009, 0.0479], ["Si", 0.6666, 0.1671, 0.0475], ["Si", 0.833, 0.4983, 0.0491], ["Si", 0.0017, 0.8347, 0.0494], ["Si", 0.0012, 0.3338, 0.0475], ["C", 0.1667, 0.5, 0.0603], ["C", 0.3333, 0.8333, 0.0603], ["C", 0.1667, 1.0, 0.0603], ["C", 0.3333, 0.3333, 0.0603], ["C", 0.5, 0.6667, 0.0603], ["C", 0.5, 0.1667, 0.0603], ["C", 0.6667, 0.5, 0.0603], ["C", 0.8333, 0.8333, 0.0603], ["C", 0.6667, 1.0, 0.0603], ["C", 0.8333, 0.3333, 0.0603], ["C", 0.0, 0.6667, 0.0603], ["C", 0.0, 0.1667, 0.0603], ["Si", 0.1667, 0.5, 0.0967], ["Si", 0.3333, 0.8333, 0.0967], ["Si", 0.1667, 1.0, 0.0967], ["Si", 0.3333, 0.3333, 0.0967], ["Si", 0.5, 0.6667, 0.0967], ["Si", 0.5, 0.1667, 0.0967], ["Si", 0.6667, 0.5, 0.0967], ["Si", 0.8333, 0.8333, 0.0967], ["Si", 0.6667, 1.0, 0.0967], ["Si", 0.8333, 0.3333, 0.0967], ["Si", 0.0, 0.6667, 0.0967], ["Si", 0.0, 0.1667, 0.0967], ["C", 0.1667, 0.6667, 0.1088], ["C", 0.3333, 0.0, 0.1088], ["C", 0.1667, 0.1667, 0.1088], ["C", 0.3333, 0.5, 0.1088], ["C", 0.5, 0.8333, 0.1088], ["C", 0.5, 0.3333, 0.1088], ["C", 0.6667, 0.6667, 0.1088], ["C", 0.8333, 0.0, 0.1088], ["C", 0.6667, 0.1667, 0.1088], ["C", 0.8333, 0.5, 0.1088], ["C", 0.0, 0.8333, 0.1088], ["C", 0.0, 0.3333, 0.1088], ["Si", 0.1667, 0.6667, 0.145], ["Si", 0.3333, 0.0, 0.145], ["Si", 0.1667, 0.1667, 0.145], ["Si", 0.3333, 0.5, 0.145], ["Si", 0.5, 0.8333, 0.145], ["Si", 0.5, 0.3333, 0.145], ["Si", 0.6667, 0.6667, 0.145], ["Si", 0.8333, 0.0, 0.145], ["Si", 0.6667, 0.1667, 0.145], ["Si", 0.8333, 0.5, 0.145], ["Si", 0.0, 0.8333, 0.145], ["Si", 0.0, 0.3333, 0.145], ["C", 1.0, 0.5, 0.157], ["C", 0.1667, 0.8333, 0.157], ["C", 0.0, 0.0, 0.157], ["C", 0.1667, 0.3333, 0.157], ["C", 0.3333, 0.6667, 0.157], ["C", 0.3333, 0.1667, 0.157], ["C", 0.5, 0.5, 0.157], ["C", 0.6667, 0.8333, 0.157], ["C", 0.5, 1.0, 0.157], ["C", 0.6667, 0.3333, 0.157], ["C", 0.8333, 0.6667, 0.157], ["C", 0.8333, 0.1667, 0.157], ["Si", 1.0, 0.5, 0.1933], ["Si", 0.1667, 0.8333, 0.1933], ["Si", 0.0, 0.0, 0.1933], ["Si", 0.1667, 0.3333, 0.1933], ["Si", 0.3333, 0.6667, 0.1933], ["Si", 0.3333, 0.1667, 0.1933], ["Si", 0.5, 0.5, 0.1933], ["Si", 0.6667, 0.8333, 0.1933], ["Si", 0.5, 1.0, 0.1933], ["Si", 0.6667, 0.3333, 0.1933], ["Si", 0.8333, 0.6667, 0.1933], ["Si", 0.8333, 0.1667, 0.1933], ["C", 0.1667, 0.6667, 0.2054], ["C", 0.3333, 0.0, 0.2054], ["C", 0.1667, 0.1667, 0.2054], ["C", 0.3333, 0.5, 0.2054], ["C", 0.5, 0.8333, 0.2054], ["C", 0.5, 0.3333, 0.2054], ["C", 0.6667, 0.6667, 0.2054], ["C", 0.8333, 0.0, 0.2054], ["C", 0.6667, 0.1667, 0.2054], ["C", 0.8333, 0.5, 0.2054], ["C", 0.0, 0.8333, 0.2054], ["C", 0.0, 0.3333, 0.2054], ["H", 0.1667, 0.6667, 0.226], ["H", 0.3333, 0.0, 0.226], ["H", 0.1667, 0.1667, 0.226], ["H", 0.3333, 0.5, 0.226], ["H", 0.5, 0.8333, 0.226], ["H", 0.5, 0.3333, 0.226], ["H", 0.6667, 0.6667, 0.226], ["H", 0.8333, 0.0, 0.226], ["H", 0.6667, 0.1667, 0.226], ["H", 0.8333, 0.5, 0.226], ["H", 0.0, 0.8333, 0.226], ["H", 0.0, 0.3333, 0.226], ["Ba", 0.3281, 0.8293, 0.6569], ["O", 0.8153, 0.3454, 0.6247], ["N", 0.3535, 0.1182, 0.8833], ["Ba", 0.4402, 0.3678, 0.9369], ["Ba", 0.5299, 0.686, 0.5952], ["Ba", 0.227, 0.7117, 0.5884], ["Ba", 0.8434, 0.5203, 0.7223], ["O", 0.1375, 0.829, 0.5583], ["O", 0.0357, 0.7318, 0.9106], ["O", 0.6527, 0.3987, 0.9086], ["O", 0.0007, 0.5901, 0.8352], ["O", 0.4132, 0.4905, 0.7306], ["O", 0.2552, 0.7018, 0.7802], ["O", 0.0047, 0.2704, 0.8082], ["O", 0.1162, 0.1856, 0.6285], ["O", 0.3265, 0.1596, 0.9669], ["Ba", 0.2272, 0.1553, 0.6786], ["Ba", 0.1577, 0.5563, 0.9351], ["Ga", 0.5029, 0.375, 0.7317], ["O", 0.5019, 0.996, 0.9677], ["O", 0.466, 0.8112, 0.699], ["Ba", 0.8358, 0.9696, 0.7219], ["O", 0.6664, 0.8395, 0.9679], ["Ba", 0.2323, 0.6581, 0.7289], ["O", 0.9596, 0.12, 0.6844], ["Ba", 0.2054, 0.5468, 0.8197], ["Ba", 0.6425, 0.7142, 0.8529], ["Ga", 0.4727, 0.2879, 0.7777], ["Ba", 0.1554, 0.0095, 0.5941], ["O", 0.8153, 0.1541, 0.5585], ["Ba", 0.5386, 0.6209, 0.6895], ["Ga", 0.1878, 0.0172, 0.74], ["O", 0.676, 0.2163, 0.8685], ["O", 0.2051, 0.498, 0.6239], ["Ba", 0.1749, 0.3132, 0.7599], ["Ga", 0.0379, 0.7904, 0.6883], ["Ba", 0.895, 0.5058, 0.8835], ["O", 0.9923, 0.4004, 0.7418], ["O", 0.6579, 0.3261, 0.5588], ["Ba", 0.045, 0.755, 0.7952], ["Ga", 0.5451, 0.2829, 0.8804], ["O", 0.0451, 0.6168, 0.6857], ["Ba", 0.8106, 0.5165, 0.589], ["O", 0.0972, 0.8933, 0.6575], ["Ba", 0.7084, 0.2175, 0.9352], ["Ba", 0.9135, 0.9921, 0.8038], ["Ba", 0.907, 0.2072, 0.8605], ["O", 0.8738, 0.9616, 0.8594], ["O", 0.4453, 0.0985, 0.6667], ["Ba", 0.5934, 0.3389, 0.6514], ["O", 0.9774, 0.4993, 0.9681], ["O", 0.5696, 0.4298, 0.8568], ["O", 0.4619, 0.9629, 0.5568], ["O", 0.6806, 0.831, 0.557], ["Ba", 0.011, 0.1444, 0.938], ["O", 0.0345, 0.0143, 0.7563], ["O", 0.8437, 0.1644, 0.9679], ["O", 0.8465, 0.7572, 0.6947], ["O", 0.1771, 0.3471, 0.9663], ["Ba", 0.7259, 0.4522, 0.8203], ["O", 0.9786, 0.3345, 0.9048], ["Ba", 0.2811, 0.9595, 0.9346], ["N", 0.3644, 0.1853, 0.7467], ["Ba", 0.4759, 0.9494, 0.874], ["Ba", 0.8932, 0.9356, 0.6474], ["O", 0.199, 0.3372, 0.5584], ["O", 0.3496, 0.6536, 0.5576], ["O", 0.4139, 0.3852, 0.6054], ["Ba", 0.0002, 0.3774, 0.6601], ["Ba", 0.0758, 0.9017, 0.8685], ["Ga", 0.8389, 0.8033, 0.5652], ["O", 0.1386, 0.8032, 0.969], ["O", 0.663, 0.3543, 0.9677], ["Ba", 0.8145, 0.2608, 0.7753], ["Ba", 0.4941, 0.0618, 0.7112], ["O", 0.3826, 0.4144, 0.6593], ["Ga", 0.2778, 0.3751, 0.6294], ["O", 0.7047, 0.9888, 0.7696], ["O", 0.99, 0.9947, 0.5574], ["Ga", 0.3742, 0.3431, 0.5711], ["Ba", 0.6072, 0.1054, 0.5913], ["O", 0.5328, 0.5365, 0.9694], ["O", 0.461, 0.7805, 0.8357], ["O", 0.4613, 0.8625, 0.6158], ["Ba", 0.8699, 0.6704, 0.9505], ["O", 0.514, 0.1958, 0.8034], ["O", 0.3842, 0.3902, 0.7934], ["Ba", 0.5722, 0.6416, 0.775], ["O", 0.0018, 0.4999, 0.5604], ["O", 0.4724, 0.8547, 0.9199], ["Ba", 0.323, 0.2221, 0.8334], ["O", 0.5898, 0.3747, 0.7008], ["Ga", 0.5097, 0.8367, 0.9533], ["Ba", 0.4743, 0.9344, 0.7964], ["O", 0.1442, 0.9672, 0.8209], ["O", 0.9829, 0.9596, 0.9685], ["O", 0.7569, 0.7039, 0.8105], ["N", 0.1827, 0.8943, 0.7151], ["O", 0.8364, 0.7837, 0.6004], ["N", 0.3344, 0.1633, 0.5599], ["Ba", 0.0042, 0.2933, 0.5903], ["O", 0.3487, 0.6826, 0.9688], ["O", 0.5203, 0.5094, 0.5566], ["N", 0.644, 0.4349, 0.76]]}, "definitions": "The barrier for holes is the channel's valence edge less the insulator's, and that for electrons is the insulator's conduction edge less the channel's. By our own rule, the glass's valence edge passes over one filled level for every 20 anions, which in oxides usually puts it 0.2 to 0.7 eV under the highest, and with nitrogen can put it further. Its conduction edge passes over up to as many empty levels that are spread over fewer than ten atoms.", "run_times": ["r²SCAN and HSE06 on the channel's crystal (8 atoms): 8 s on 16 vCPUs (Intel Xeon).", "melt, quench and vibrations of the glass with PET-MAD, 6 runs (94 atoms): 1,491 to 1,587 s each on 4 vCPUs (AMD EPYC).", "r²SCAN relaxation of the glass in the DFT code, 6 runs (94 atoms): 520 to 1,796 s each on 16 vCPUs (Intel Xeon).", "levels of the glass in the DFT code, once with HSE06 and twice with dielectric-dependent PBE0, 6 runs (94 atoms): 467 to 1,024 s each on 16 vCPUs (Intel Xeon).", "melt and quench of the insulator on the channel with PET-MAD, 10 runs (272 atoms): 1,124 to 1,626 s each on 16 vCPUs (AMD EPYC).", "r²SCAN relaxation of the stack in the DFT code, 10 runs (368 atoms): 373 to 960 s each on 16 vCPUs (Intel Xeon)."]}